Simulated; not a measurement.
{"formula": "CrSn(SO4)2", "space_group": "C2/m", "property": "band gap", "method": {"name": "HSE06, without phonons or spin–orbit coupling, but for the values that name the coupling", "program": "dft", "known_error": "In our tests on 44 magnetic insulators of 3d metals, HSE06 missed the measured gap, mostly an edge of absorption, by 0.7 eV on average, and was usually too wide."}, "notes": ["Whether the gap is direct is judged in the zone of the magnetic cell, which is twice as large as the crystal's primitive cell and folds its bands.", "Excitations within a partly filled d shell can absorb light far below this gap.", "That is with the moments along c, and is only an estimate, since a magnet's band edges may be other states in the two methods.", "The remaining notes are on the crystal's structure and ground state.", "r²SCAN+U can choose the wrong magnetic order, or give one to a crystal that really has none."], "values": {"band_gap_eV": 3.16, "gap_type": "indirect, but nearly direct", "least_direct_gap_eV": 3.19, "band_gap_with_spin_orbit_eV": 3.14, "sizes_of_the_largest_moments_within_atomic_spheres_μB": {"Cr": 3.24}}, "structure": {"cell": {"a": 8.439, "b": 5.21, "c": 7.381, "beta": 91.99}, "sites": [["Cr", "2a", 0, 0, 0], ["Sn", "2c", 0, 0, 0.5], ["S", "4i", 0.3705, 0, 0.7748], ["O", "4i", 0.26, 0, 0.9194], ["O", "4i", 0.2975, 0, 0.59], ["O", "8j", 0.0241, 0.2663, 0.2109]], "relaxed_in": "r²SCAN+U (U = 1 eV on Cr)", "starting_structure": "a calculated one from the Alexandria database"}, "ground_state": {"method": "r²SCAN+U", "program": "dft", "energy_above_hull_meV_per_atom": 171, "band_gap_eV": 1.56, "band_gap_with_spin_orbit_eV": 1.55, "magnetic_order": "antiferromagnetic"}, "notes_on_the_results": {"notes": ["The gap with spin–orbit coupling is HSE06's, less the 0.02 eV that the coupling takes from the gap in r²SCAN+U on this structure."]}, "run_times": {"this_property": ["HSE06 single point with band energies (24 atoms, 32 k-points, bands at 1 k-point, spin-polarised): 46 s on 16 vCPUs (AMD EPYC)."]}}